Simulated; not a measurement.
{"formula": "ThOS", "space_group": "P4/nmm", "property": "the band gap in LAK, TASK, mTASK or HLE17, semilocal stand-ins for a hybrid", "method": {"name": "a meta-GGA made for gaps, starting from the crystal as relaxed in r²SCAN", "program": "VASP 6.6.1", "settings": {"functional": "mTASK"}, "run_in": "mTASK", "in_general": "Each meta-GGA is self-consistent on the ground state's structure and magnetic order, without spin–orbit coupling. Against measured gaps, our mean signed errors for s–p semiconductors and for insulators over 4.5 eV were: TASK +0.1 and −0.5 eV, mTASK +0.4 and +0.5, LAK −0.2 and −2.4, HLE17 −0.3 and −1.7, and r²SCAN −0.6 and −2.5. All were low for oxides with empty d shells, and TASK averaged −0.7 in oxides and fluorides. VASP gives the levels, and our own scripts find the band edges. Any check in GPAW calls Libxc through a wrapper of our own for LAK and HLE17, and makes some of its PAW files afresh."}, "values": {"band_gap_in_mTASK_in_eV": 2.3, "excess_of_the_least_direct_gap_over_the_band_gap_in_mTASK_in_eV": 0}, "structure": {"origin_choice": 2, "cell": {"a": 3.977, "c": 6.772}, "sites": [["Th", "2c", 0.25, 0.25, 0.1995], ["O", "2a", 0.75, 0.25, 0], ["S", "2c", 0.25, 0.25, 0.6393]], "relaxed_in": "r²SCAN", "starting_structure": "a measured one from the Crystallography Open Database"}, "notes_on_the_results": {"notes": ["Band gap in mTASK, by VASP, on the structure that r²SCAN gave: 2.30 eV, direct, at Γ.", "Band gap in r²SCAN itself, by our DFT code in the ground state: 1.53 eV, direct, at Γ."]}, "run_times": {"this_calculation": ["VASP, mTASK ground state and band-edge search (6 atoms, 96 k-points): 54 s on 16 vCPUs (Intel Xeon)."]}}